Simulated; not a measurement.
{"title": "First ligand exchange, on amorphous HfO₂ with 6.7 OH per nm²: MoO₂Cl₂ binds at O–H and loses Cl as HCl", "sort": "first ligand exchange", "process": "Steps of this sort occur in a precursor's half-cycle of atomic layer deposition. These molecules and this surface are one of many combinations that were calculated for comparison, and need not be a working process.", "equation": "O–H* + MoO₂Cl₂ → O–MoO₂Cl* + HCl", "notation": "A star marks what is bound to the surface.", "surface": "amorphous HfO₂ with 6.7 OH per nm²", "molecules": ["MoO₂Cl₂, dichlorodioxomolybdenum", "HCl, hydrogen chloride"], "series": [{"series": "on several surfaces: MoO₂Cl₂ binds at X–H and loses Cl as HCl", "what_changes": "the surface", "here": "amorphous HfO₂ with 6.7 OH per nm²"}], "method": {"slab": "The slab was cut from a glass that the learned potential PET-MAD-S 1.6 quenched from the melt, and that r²SCAN+rVV10 relaxed to zero stress. Its lower part is held, and carries three split water molecules. That potential placed the water, and annealed the slab, and r²SCAN+rVV10 then chose among several forms. This is one patch of 1.2 nm² of one glass, whose sites differ from each other and from other patches'. For this record DFT relaxed all but the 49 held atoms of the slab's 105 (Hf₂₈H₁₄O₆₃), in a periodic cell of 11.05 by 10.82 Å at 92° (1.19 nm²) that is 30 Å high.", "dft": "Plane-wave PAW DFT in our DFT code, with a cutoff of 540 eV (around which the plane waves fade out), the Γ point alone, Gaussian smearing of 0.01 eV and a dipole correction. Each gas is one molecule in a box, at the same cutoff. Structures were converged on r²SCAN+rVV10's own forces, to 0.03 eV/Å unless a doubt says otherwise, by our optimiser, in which a learned potential only chooses the next point. Each energy is then a single point with a search for lower electronic states, magnetic ones included. The values in HSE06-D3(BJ), rev-vdW-DF2, RPBE and ωB97M-V are such single points on r²SCAN+rVV10's structures, and not those methods' own minima or saddles. RPBE has no dispersion term, so can put a state that dispersion binds, as it does a large adsorbed molecule, far too high.", "search": "Paths were searched with the potential PET-MAD (PET-MAD-S 1.6, learned from r²SCAN without spin), with D3(BJ) added. From 32 choices of reacting atoms it relaxed 207 poses with the bonds half made, tried to climb from 42 of them to saddles, and drove the bonds from 20 other starts, and found 14 paths, repeats included. The choices were of these sorts: at an OH bonded to one Hf, with that group's own hydrogen; at an OH bonded to two Hf, with that group's own hydrogen; at an OH bonded to one Hf, with the proton of a neighbour, an OH bonded to one Hf; at an OH bonded to one Hf, with the proton of a neighbour, an OH bonded to two Hf; at an OH bonded to two Hf, with the proton of a neighbour, an OH bonded to two Hf; at an OH bonded to two Hf, with that group's own hydrogen, from a start that also touches an OH bonded to one Hf; at an OH bonded to one Hf, with that group's own hydrogen, from a start that also touches an OH bonded to two Hf; at an OH bonded to two Hf, with that group's own hydrogen, from a start that also touches an O atom bonded to three Hf. A second learned potential made 192 further searches for saddles and relaxed 200 poses of the adsorbed gas. 10 of the lowest paths were then tried in DFT. The record gives one that runs downhill from the gas if there is one, and otherwise the lowest, preferring those without side reactions. Each saddle has a negative curvature in DFT, and was followed down on both sides. A lower path, or another reaction altogether, may exist. Any barrier between the gas and the path's start wasn't searched for in DFT.", "zero_point_terms": "They are harmonic, from the vibrations of 8 atoms at and around the reacting bonds, with all the others held. Each is for r²SCAN+rVV10's own states, and needn't suit a method whose value is between others.", "warnings": "The optimiser's points go through the program's interface for dynamics, which can warn of a trajectory's energy whenever the search jumps to an unrelated structure. A real change of electronic state at a given structure shows against its single point, and is then listed as a doubt."}, "known_errors": ["This sort of step missed our check against measurements. Against 4 measured apparent activation energies, of silanes with silica's OH and of water with Al–CH₃, with zero-point terms added, r²SCAN+rVV10 was off by 0.27 eV on average (31% of their mean size), and too low in 2. On the same structures the error was 0.26 eV (30%) in HSE06-D3(BJ), 0.28 eV (33%) in rev-vdW-DF2, 0.48 eV (56%) in RPBE. Of 5 differences over 0.3 eV between those cases, r²SCAN+rVV10 had the right sign in 3, and was off by 0.45 eV (55%) on average. One reference was measured in supercritical CO₂, and one is our slope through two measured rates. No barrier of a metal precursor, or on a nitride, was checked. As a rough test of energies, one molecule's ligand exchanges in r²SCAN+rVV10 released this share of a whole cycle's measured heat, which includes the film's condensation: 72% for Al₂O₃.", "In 97 random steps of this kind, searched with one potential, a second search with twice the tries found a path more than 0.1 eV lower, or one with no barrier, in 16, where barriers averaged 0.9 eV. Three slower ones hadn't ended, and neither search can find a mechanism that wasn't among its routes.", "On our structures, mostly of non-metals, VASP's single points repeated 133 of r²SCAN+rVV10's barriers to 0.008 eV on average (1% of their mean size), and 159 reaction energies to 0.012 eV (1%). A finer k-mesh moved such values by under 0.01 eV on average (under 1%), and by 0.17 eV at most.", "Energies are electronic ones, extrapolated to no smearing, with no zero-point, thermal or entropy terms and no spin–orbit coupling. They hold for this slab and coverage, and the slab's size wasn't varied for this case."], "reacting_bonds": {"site_and_mechanism": "at an OH bonded to one Hf, with that group's own hydrogen", "bonds_to_form": ["H104–Cl109", "Mo106–O103"], "bonds_to_break": ["O103–H104"], "bonds_free_to_break_or_stay": ["Mo106–Cl109"]}, "outcome": "Two saddles were found on the path. The path's largest rise is from the path's start to the products apart.", "values": [{"quantity": "barrier", "definition": "The energy of saddle 2 less that of the path's start. It's the path's largest rise from a minimum to a later saddle. In HSE06-D3(BJ), rev-vdW-DF2 and RPBE, another of the path's saddles or minima gives a larger value, which is the one given.", "eV": {"r²SCAN+rVV10": 0.59, "HSE06-D3(BJ)": 0.5, "rev-vdW-DF2": 0.51, "RPBE": 0.33, "ωB97M-V": 0.71}, "agreement": "The slab's 4 methods with dispersion span 0.21 eV, or 36% of r²SCAN+rVV10's value.", "zero_point_term_to_add_eV": {"r²SCAN+rVV10": -0.13}}, {"quantity": "saddle's energy from the gas", "definition": "The energy of saddle 2 less that of the reactants apart. It's negative where the saddle lies below the gas's level. In rev-vdW-DF2 and RPBE, another of the path's saddles or minima gives a larger value, which is the one given.", "eV": {"r²SCAN+rVV10": -1.33, "HSE06-D3(BJ)": -1.41, "rev-vdW-DF2": -1.0, "RPBE": 0.2, "ωB97M-V": -1.15}, "agreement": "The slab's 4 methods with dispersion agree on the sign, and span 0.41 eV, or 31% of r²SCAN+rVV10's value. RPBE, without dispersion, has the opposite sign to r²SCAN+rVV10.", "zero_point_term_to_add_eV": {"r²SCAN+rVV10": -0.08}}, {"quantity": "reverse barrier, out of an earlier well", "definition": "The energy of saddle 1 less that of intermediate 1. It's the largest such rise on the way back from the path's end. Intermediate 1 comes before the step's own change is complete, and from the path's end back to it the largest rise is only 0.04 eV in r²SCAN+rVV10.", "eV": {"r²SCAN+rVV10": 0.37, "HSE06-D3(BJ)": 0.45, "rev-vdW-DF2": 0.39, "RPBE": 0.36, "ωB97M-V": 0.37}, "agreement": "The slab's 4 methods with dispersion span 0.08 eV, or 22% of r²SCAN+rVV10's value.", "zero_point_term_to_add_eV": {"r²SCAN+rVV10": -0.01}}, {"quantity": "largest rise", "definition": "Each method's own largest rise from one state to a later one, between the reactants and the products, among the states that it calculated. In r²SCAN+rVV10 it's from the path's start to the products apart.", "eV": {"r²SCAN+rVV10": 0.91, "HSE06-D3(BJ)": 0.81, "rev-vdW-DF2": 0.73, "RPBE": 0.33, "ωB97M-V": 0.86}, "agreement": "The slab's 4 methods with dispersion span 0.18 eV, or 20% of r²SCAN+rVV10's value.", "zero_point_term_to_add_eV": {"r²SCAN+rVV10": -0.14}}, {"quantity": "adsorption energy", "definition": "The energy of the path's start less that of the reactants apart. It's negative where the gas binds, before it reacts. Only places near the reacting sites were searched.", "eV": {"r²SCAN+rVV10": -1.92, "HSE06-D3(BJ)": -1.88, "rev-vdW-DF2": -1.5, "RPBE": -0.06, "ωB97M-V": -1.87}, "agreement": "The slab's 4 methods with dispersion agree on the sign, and span 0.42 eV, or 22% of r²SCAN+rVV10's value. RPBE, without dispersion, has the same sign as r²SCAN+rVV10.", "zero_point_term_to_add_eV": {"r²SCAN+rVV10": 0.05}}, {"quantity": "reaction energy", "definition": "The energy of the products apart less that of the reactants apart. It's negative where the step releases energy. The surface after was relaxed from this path's end, and may not be in its lowest form.", "eV": {"r²SCAN+rVV10": -1.01, "HSE06-D3(BJ)": -1.1, "rev-vdW-DF2": -0.77, "RPBE": 0.04, "ωB97M-V": -1.01}, "agreement": "The slab's 4 methods with dispersion agree on the sign, and span 0.33 eV, or 33% of r²SCAN+rVV10's value. RPBE, without dispersion, has the opposite sign to r²SCAN+rVV10.", "zero_point_term_to_add_eV": {"r²SCAN+rVV10": -0.08}}, {"quantity": "reaction energy to the lowest product found", "definition": "The same equation's energy, to the lowest product of a separate search over sites and conformers, which a learned potential proposed and DFT relaxed. No path to that product was calculated. This case's series take this value. Its route or site, before it relaxed: at an OH bonded to one Hf, with that group's own hydrogen. In it O103 is bonded to Mo106 and Hf55; Mo106 is bonded to O108, O103, O107, O100 and Cl110.", "eV": {"r²SCAN+rVV10": -1.22, "HSE06-D3(BJ)": -1.31, "rev-vdW-DF2": -0.93, "RPBE": 0.06, "ωB97M-V": -1.21}, "agreement": "The slab's 4 methods with dispersion agree on the sign, and span 0.38 eV, or 31% of r²SCAN+rVV10's value. RPBE, without dispersion, has the opposite sign to r²SCAN+rVV10."}, {"quantity": "reaction energy before anything leaves", "definition": "The energy of the path's end less that of the reactants apart.", "eV": {"r²SCAN+rVV10": -1.37, "HSE06-D3(BJ)": -1.48, "rev-vdW-DF2": -1.1, "RPBE": -0.01, "ωB97M-V": -1.29}, "agreement": "The slab's 4 methods with dispersion agree on the sign, and span 0.38 eV, or 28% of r²SCAN+rVV10's value.", "zero_point_term_to_add_eV": {"r²SCAN+rVV10": -0.03}}, {"quantity": "desorption energy of what leaves", "definition": "The energy of the products apart less that of the path's end. It includes the surface's relaxation afterwards, and no barrier to it was searched for.", "eV": {"r²SCAN+rVV10": 0.36, "HSE06-D3(BJ)": 0.38, "rev-vdW-DF2": 0.32, "RPBE": 0.04, "ωB97M-V": 0.28}, "agreement": "The slab's 4 methods with dispersion agree on the sign, and span 0.10 eV, or 28% of r²SCAN+rVV10's value. RPBE, without dispersion, has the same sign as r²SCAN+rVV10.", "zero_point_term_to_add_eV": {"r²SCAN+rVV10": -0.05}}], "rate_constants": {"about": "log₁₀ of rates in s⁻¹ over one saddle at one site, by harmonic transition-state theory. Each takes its method's energies, and r²SCAN+rVV10's quantum vibrations of the atoms that the zero-point terms cover, with those under 50 cm⁻¹ raised to that. The spread is that of the methods with dispersion. It isn't the whole error, since tunnelling, other paths, anharmonic motion and the other atoms' entropy are left out. None is given where a barrier is too low for the theory, or from a molecule that the method binds by under 3kT. They haven't been checked against measurements, and aren't rates of growth or etching.", "tables": [{"of": "From the path's start over saddle 2. The molecule can desorb instead, so this doesn't rank gases by how readily they react. In HSE06-D3(BJ) and RPBE another saddle or minimum gives a larger rise, so there the step is probably slower. The products lie above this saddle, so the whole step can be far slower.", "rates": [{"celsius": 100, "log10_per_second": {"r²SCAN+rVV10": 6.6, "HSE06-D3(BJ)": 8.3, "rev-vdW-DF2": 8.1, "RPBE": null, "ωB97M-V": 5.0}, "spread_in_decades": 3.3}, {"celsius": 200, "log10_per_second": {"r²SCAN+rVV10": 7.9, "HSE06-D3(BJ)": 9.3, "rev-vdW-DF2": 9.1, "RPBE": null, "ωB97M-V": 6.7}, "spread_in_decades": 2.6}, {"celsius": 300, "log10_per_second": {"r²SCAN+rVV10": 8.8, "HSE06-D3(BJ)": 9.9, "rev-vdW-DF2": 9.7, "RPBE": null, "ωB97M-V": 7.7}, "spread_in_decades": 2.2}, {"celsius": 400, "log10_per_second": {"r²SCAN+rVV10": 9.4, "HSE06-D3(BJ)": 10.4, "rev-vdW-DF2": 10.2, "RPBE": null, "ωB97M-V": 8.5}, "spread_in_decades": 1.9}]}, {"of": "Backwards from intermediate 1 over saddle 1.", "rates": [{"celsius": 100, "log10_per_second": {"r²SCAN+rVV10": 7.7, "HSE06-D3(BJ)": 6.6, "rev-vdW-DF2": 7.4, "RPBE": null, "ωB97M-V": 7.7}, "spread_in_decades": 1.1}, {"celsius": 200, "log10_per_second": {"r²SCAN+rVV10": 8.8, "HSE06-D3(BJ)": 7.9, "rev-vdW-DF2": 8.5, "RPBE": null, "ωB97M-V": 8.8}, "spread_in_decades": 0.9}, {"celsius": 300, "log10_per_second": {"r²SCAN+rVV10": 9.5, "HSE06-D3(BJ)": 8.8, "rev-vdW-DF2": 9.3, "RPBE": null, "ωB97M-V": 9.5}, "spread_in_decades": 0.7}, {"celsius": 400, "log10_per_second": {"r²SCAN+rVV10": 10.0, "HSE06-D3(BJ)": 9.4, "rev-vdW-DF2": 9.8, "RPBE": null, "ωB97M-V": 9.9}, "spread_in_decades": 0.6}]}]}, "notes": ["The first path began above the adsorbed complex, and had its top at -0.81 eV from the reactants apart in r²SCAN+rVV10. So the potential also drove the step's bonds from that complex, and DFT tried the lowest of those paths. This record gives the second path. The first's last energy is -0.52 eV.", "HSE06-D3(BJ)'s values are less sure, since the program warned of the path's start (dispersion reference change)."], "states": {"about": "All of these are r²SCAN+rVV10's, unless a key names another method. An atom's number is its place in the cell, and a bonded neighbour is any atom within about 1.3 times the sum of the covalent radii, which at a saddle can be a mere contact. Energies count from the surface before the step, with any arriving gas far away. An imaginary wavenumber is from DFT's curvature along a direction that the optimiser's model gave, so its size is a lower limit. Stiff vibrations are the harmonic ones above 1300 cm⁻¹, of the atoms around the reacting bonds alone. A slab's gap and edges are those of the whole thin slab at its k-points, surface states and underside included, so they aren't the material's own. Where a molecule has no bound empty level, its LUMO is a state of its box. The dipole is the whole cell's, and is positive where its positive end is on top.", "in_order": [{"state": "the surface before the step", "is": "a minimum", "lengths_Å": {"O103–H104": 0.96}, "stiff_vibrations_per_cm": [3871], "bonded_neighbours_Å": {"O103": "H104 0.96, Hf55 2.03", "H104": "O103 0.96"}, "bader_charges_e": {"O103": -1.26, "H104": 0.56}, "gap_eV": {"r²SCAN+rVV10": 4.29, "HSE06-D3(BJ)": 5.31}, "band_edges_from_the_vacuum_eV": {"r²SCAN+rVV10": {"highest_filled": -5.69, "lowest_empty": -1.4}, "HSE06-D3(BJ)": {"highest_filled": -6.39, "lowest_empty": -1.07}}, "dipole_e_Å": 0.45}, {"state": "the arriving gas", "is": "a molecule of MoO₂Cl₂", "lengths_Å": {"Mo106–Cl109": 2.25}, "bonded_neighbours_Å": {"Mo106": "O107 1.68, O108 1.68, Cl110 2.25, Cl109 2.25", "Cl109": "Mo106 2.25"}, "bader_charges_e": {"Mo106": 2.46, "Cl109": -0.48}, "homo_lumo_gap_eV": {"r²SCAN+rVV10": 4.18, "HSE06-D3(BJ)": 5.28}}, {"state": "the path's start", "is": "a minimum", "energy_eV": -1.92, "lengths_Å": {"H104–Cl109": 3.03, "Mo106–O103": 2.27, "O103–H104": 0.96, "Mo106–Cl109": 2.46}, "stiff_vibrations_per_cm": [3802], "bonded_neighbours_Å": {"O103": "H104 0.96, Hf55 2.12, Mo106 2.27", "H104": "O103 0.96", "Mo106": "O107 1.69, O108 1.75, O100 2.07, O103 2.27, Cl110 2.30, Cl109 2.46", "Cl109": "Mo106 2.46"}, "bader_charges_e": {"O103": -1.27, "H104": 0.58, "Mo106": 2.66, "Cl109": -0.62, "sum over the atoms from the gas": -0.22}, "gap_eV": {"r²SCAN+rVV10": 1.84, "HSE06-D3(BJ)": 2.84}, "dipole_e_Å": -0.09, "other_bonds_since_the_reactants": "Hf71–O108 and O100–Mo106 formed"}, {"state": "saddle 1", "is": "a saddle", "energy_eV": -1.35, "lengths_Å": {"H104–Cl109": 2.18, "Mo106–O103": 2.09, "O103–H104": 0.98, "Mo106–Cl109": 3.13}, "angles_deg": {"O103–H104–Cl109": 132, "Mo106–Cl109–H104": 52, "H104–O103–Mo106": 102, "Cl109–Mo106–O103": 65}, "imaginary_wavenumber_per_cm": 82, "stiff_vibrations_per_cm": [3508], "bonded_neighbours_Å": {"O103": "H104 0.98, Mo106 2.09, Hf55 2.15", "H104": "O103 0.98", "Mo106": "O107 1.67, O108 1.72, O103 2.09, O100 2.09, Cl110 2.31", "Cl109": "none"}, "bader_charges_e": {"O103": -1.26, "H104": 0.61, "Mo106": 2.64, "Cl109": -0.73}, "gap_eV": {"r²SCAN+rVV10": 1.99, "HSE06-D3(BJ)": 3.03}, "dipole_e_Å": -0.44, "other_bonds_since_the_reactants": "Hf71–O108 and O100–Mo106 formed"}, {"state": "intermediate 1", "is": "a minimum", "energy_eV": -1.72, "lengths_Å": {"H104–Cl109": 2.14, "Mo106–O103": 2.06, "O103–H104": 0.99, "Mo106–Cl109": 3.95}, "stiff_vibrations_per_cm": [3313], "bonded_neighbours_Å": {"O103": "H104 0.99, Mo106 2.06, Hf55 2.20", "H104": "O103 0.99", "Mo106": "O107 1.67, O108 1.70, O103 2.06, O100 2.07, Cl110 2.34", "Cl109": "none"}, "bader_charges_e": {"O103": -1.25, "H104": 0.61, "Mo106": 2.64, "Cl109": -0.74}, "gap_eV": {"r²SCAN+rVV10": 2.16, "HSE06-D3(BJ)": 3.23}, "dipole_e_Å": -0.43, "other_bonds_since_the_reactants": "O100–Mo106 formed"}, {"state": "saddle 2", "is": "a saddle", "energy_eV": -1.33, "lengths_Å": {"H104–Cl109": 1.44, "Mo106–O103": 1.89, "O103–H104": 1.37, "Mo106–Cl109": 3.75}, "angles_deg": {"O103–H104–Cl109": 171, "Mo106–Cl109–H104": 30, "H104–O103–Mo106": 105, "Cl109–Mo106–O103": 46}, "imaginary_wavenumber_per_cm": 208, "bonded_neighbours_Å": {"O103": "Mo106 1.89, Hf55 2.17", "H104": "Cl109 1.44", "Mo106": "O107 1.67, O108 1.74, O103 1.89, O100 2.19, Cl110 2.32", "Cl109": "H104 1.44"}, "bader_charges_e": {"O103": -1.16, "H104": 0.48, "Mo106": 2.65, "Cl109": -0.56}, "gap_eV": {"r²SCAN+rVV10": 2.21, "HSE06-D3(BJ)": 3.26}, "dipole_e_Å": -0.34, "other_bonds_since_the_reactants": "Hf71–O108 and O100–Mo106 formed"}, {"state": "the path's end", "is": "a minimum", "energy_eV": -1.37, "lengths_Å": {"H104–Cl109": 1.33, "Mo106–O103": 1.84, "O103–H104": 1.68, "Mo106–Cl109": 4.13}, "stiff_vibrations_per_cm": [2314], "bonded_neighbours_Å": {"O103": "Mo106 1.84, Hf55 2.13", "H104": "Cl109 1.33", "Mo106": "O107 1.68, O108 1.76, O103 1.84, O100 2.22, Cl110 2.33", "Cl109": "H104 1.33"}, "bader_charges_e": {"O103": -1.14, "H104": 0.4, "Mo106": 2.65, "Cl109": -0.42}, "gap_eV": {"r²SCAN+rVV10": 2.36, "HSE06-D3(BJ)": 3.41}, "dipole_e_Å": -0.34, "other_bonds_since_the_reactants": "Hf71–O108 and O100–Mo106 formed"}, {"state": "the surface after the step", "is": "a minimum", "lengths_Å": {"Mo106–O103": 1.81}, "bonded_neighbours_Å": {"O103": "Mo106 1.81, Hf55 2.09", "Mo106": "O107 1.68, O108 1.77, O103 1.81, O100 2.26, Cl110 2.32"}, "bader_charges_e": {"O103": -1.11, "Mo106": 2.66}, "gap_eV": {"r²SCAN+rVV10": 2.51, "HSE06-D3(BJ)": 3.56}, "band_edges_from_the_vacuum_eV": {"r²SCAN+rVV10": {"highest_filled": -6.63, "lowest_empty": -4.11}, "HSE06-D3(BJ)": {"highest_filled": -7.32, "lowest_empty": -3.76}}, "dipole_e_Å": -0.18, "other_bonds_since_the_reactants": "Hf71–O108 and O100–Mo106 formed"}, {"state": "the leaving gas", "is": "a molecule of HCl", "lengths_Å": {"H104–Cl109": 1.28}, "stiff_vibrations_per_cm": [2970], "bonded_neighbours_Å": {"H104": "Cl109 1.28", "Cl109": "H104 1.28"}, "bader_charges_e": {"H104": 0.29, "Cl109": -0.29}, "homo_lumo_gap_eV": {"r²SCAN+rVV10": 7.77, "HSE06-D3(BJ)": 8.29}}]}, "structures": {"about": "Positions in Å of the reacting groups and the atoms that hold them, with the vacuum along +z. The slab is periodic in its plane, so two bonded atoms may be printed a cell apart. The minima and saddles are r²SCAN+rVV10's.", "the path's start": "Hf55 4.17 4.73 16.74; Hf71 7.42 6.64 15.41; O100 5.90 7.77 16.56; O103 5.16 5.63 18.39; H104 4.74 5.55 19.26; Mo106 6.50 7.46 18.51; O107 7.26 8.96 18.70; O108 7.66 6.51 17.60; Cl109 4.33 8.53 18.94; Cl110 6.71 6.72 20.67", "saddle 1": "Hf55 4.15 4.71 16.72; Hf71 7.47 6.63 15.39; O100 6.53 7.57 17.03; O103 5.10 5.59 18.44; H104 4.53 6.24 18.90; Mo106 7.00 6.41 18.71; O107 7.79 7.64 19.54; O108 8.10 5.73 17.58; Cl109 4.62 8.42 19.03; Cl110 7.09 4.84 20.40", "saddle 2": "Hf55 4.12 4.72 16.76; Hf71 7.49 6.63 15.44; O100 6.56 7.51 17.18; O103 5.09 5.68 18.44; H104 4.54 6.78 19.03; Mo106 6.95 5.90 18.61; O107 7.43 6.99 19.79; O108 8.18 5.67 17.40; Cl109 4.00 8.05 19.46; Cl110 7.21 3.87 19.71", "the path's end": "Hf55 4.13 4.68 16.74; Hf71 7.47 6.66 15.47; O100 6.32 7.57 17.09; O103 5.03 5.59 18.44; H104 4.06 6.34 19.59; Mo106 6.81 6.04 18.63; O107 7.09 7.21 19.80; O108 8.11 5.93 17.45; Cl109 3.14 7.06 20.21; Cl110 7.29 4.06 19.73"}, "run_times": ["search for the step's paths with the learned potential PET-MAD and D3(BJ), 2 runs (110 atoms): 6,485 to 7,653 s each on 16 vCPUs (AMD EPYC).", "first guesses at the step's saddles with the learned potential PET-MAD and D3(BJ), 2 runs (110 atoms): 369 to 457 s each on 16 vCPUs (AMD EPYC, Intel Xeon).", "searches for saddles and their ends with a learned potential, and not DFT, 6 runs (110 atoms): 39 to 389 s each on one shared H100.", "turning groups about their bonds, with no energies, 2 runs: 2 s each on 4 vCPUs (AMD EPYC, Intel Xeon).", "relaxations with a learned potential, and not DFT, 3 runs (108 to 110 atoms): 39 to 48 s each on one shared H100.", "checks of the proposed structures with the learned potential PET-MAD and D3(BJ), 3 runs (110 atoms): 63 to 499 s each on 8 vCPUs (AMD EPYC, Intel Xeon).", "r²SCAN+rVV10 relaxation in our DFT code, with the learned potential PET-MAD choosing the steps, 18 runs (105 to 110 atoms): 46 to 426 s each on 16 vCPUs (AMD EPYC, AMD EPYC 9755, Intel Xeon).", "r²SCAN+rVV10 single point in our DFT code, with a search for lower electronic states, 35 runs (105 to 110 atoms): 93 to 478 s each on 16 vCPUs (AMD EPYC, AMD EPYC 9755, Intel Xeon).", "r²SCAN+rVV10 relaxation of a molecule in our DFT code, with the learned potential PET-MAD choosing the steps, 4 runs (2 to 5 atoms): 17 to 34 s each on 8 vCPUs (AMD EPYC, AMD EPYC 9755, Intel Xeon).", "r²SCAN+rVV10 single point of a molecule in our DFT code, with a search for lower electronic states, 4 runs (2 to 5 atoms): 16 to 27 s each on 8 vCPUs (AMD EPYC, AMD EPYC 9755, Intel Xeon).", "r²SCAN+rVV10 search for saddles and their ends in our DFT code, with the learned potential PET-MAD choosing the steps, 7 runs (110 atoms): 895 to 9,531 s each on 16 vCPUs (AMD EPYC, AMD EPYC 9755, Intel Xeon).", "search for the lowest product with the learned potential PET-MAD and D3(BJ) (110 atoms): 704 s on 16 vCPUs (AMD EPYC).", "relaxations with the learned potential PET-MAD and D3(BJ) (108 atoms): 268 s on 16 vCPUs (AMD EPYC).", "rev-vdW-DF2 single point in our DFT code, with a search for lower electronic states, 3 runs (105 to 110 atoms): 75 to 122 s each on 16 vCPUs (AMD EPYC, AMD EPYC 9755, Intel Xeon).", "RPBE single point in our DFT code, with a search for lower electronic states, 3 runs (105 to 110 atoms): 57 to 95 s each on 16 vCPUs (AMD EPYC, AMD EPYC 9755, Intel Xeon).", "HSE06-D3(BJ) single point in our DFT code, with a search for lower electronic states, 2 runs (105 to 108 atoms): 16 to 19 s each on one H200.", "ωB97M-V single point in our DFT code, with a search for lower electronic states, 2 runs (105 to 108 atoms): 39 to 45 s each on one H200.", "rev-vdW-DF2 single point of a molecule in our DFT code, with a search for lower electronic states, 4 runs (2 to 5 atoms): 15 to 20 s each on 8 vCPUs (AMD EPYC, AMD EPYC 9755).", "RPBE single point of a molecule in our DFT code, with a search for lower electronic states, 4 runs (2 to 5 atoms): 8 to 9 s each on 8 vCPUs (AMD EPYC, AMD EPYC 9755).", "HSE06-D3(BJ) single point of a molecule in our DFT code, with a search for lower electronic states, 4 runs (2 to 5 atoms): 13 to 19 s each on 8 vCPUs (AMD EPYC, AMD EPYC 9755).", "ωB97M-V single point of a molecule in our DFT code, with a search for lower electronic states, 4 runs (2 to 5 atoms): 34 to 70 s each on 8 vCPUs (AMD EPYC, AMD EPYC 9755).", "rev-vdW-DF2 single points on 5 structures in our DFT code, with a search for lower electronic states, 3 runs (110 atoms): 387 to 577 s each on 16 vCPUs (AMD EPYC, AMD EPYC 9755).", "RPBE single points on 5 structures in our DFT code, with a search for lower electronic states, 3 runs (110 atoms): 179 to 478 s each on 16 vCPUs (AMD EPYC, AMD EPYC 9755).", "HSE06-D3(BJ) single points on 5 structures in our DFT code, with a search for lower electronic states (110 atoms): 87 s on one H200.", "ωB97M-V single points on 5 structures in our DFT code, with a search for lower electronic states (110 atoms): 203 s on one H200.", "r²SCAN+rVV10 force constants by finite differences in our DFT code, 17 runs (105 to 110 atoms): 291 to 1,284 s each on 16 vCPUs (AMD EPYC, AMD EPYC 9755).", "r²SCAN+rVV10 force constants by finite differences in our DFT code, 4 runs (2 to 5 atoms): 23 to 70 s each on 8 vCPUs (AMD EPYC, AMD EPYC 9755).", "HSE06-D3(BJ) single points on 5 structures in our DFT code, with a search for lower electronic states (110 atoms): 3,615 s on 16 vCPUs (Intel Xeon 6975P-C).", "ωB97M-V single points on 5 structures in our DFT code, with a search for lower electronic states (110 atoms): 8,723 s on 16 vCPUs (AMD EPYC).", "search for paths from the adsorbed complex with the learned potential PET-MAD and D3(BJ) (110 atoms): 1,894 s on 8 vCPUs (AMD EPYC 9755).", "r²SCAN+rVV10 search for a saddle in our DFT code, with the learned potential PET-MAD choosing the steps (110 atoms): 188 s on 16 vCPUs (AMD EPYC 9755).", "HSE06-D3(BJ) single points on 5 structures in our DFT code, with a search for lower electronic states (110 atoms): 98 s on one H100.", "ωB97M-V single points on 5 structures in our DFT code, with a search for lower electronic states (110 atoms): 239 s on one H100.", "HSE06-D3(BJ) single point in our DFT code, with a search for lower electronic states (110 atoms): 24 s on one H100.", "ωB97M-V single point in our DFT code, with a search for lower electronic states (110 atoms): 60 s on one H100."]}